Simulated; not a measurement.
{"formula": "MgGa2SiAs4", "space_group": "I-42m", "property": "point defect", "of": {"defect": "As vacancy"}, "method": {"name": "DD-RSH-CAM supercell at one k-point, with the atoms held where r²SCAN left them after a search in PBEsol, and corrected for its size", "program": "VASP 6.6.1, with our DFT code for the band gap and the permittivities, and pydefect 0.10.1 for the correction", "known_error": "Seven anion vacancies' levels were 0.2 eV from measured ones on average."}, "notes": ["Only the nearest neighbours are listed, so longer bonds may be left out.", "The remaining notes are on the crystal's structure and ground state.", "The gap in r²SCAN is typically 20 to 30% too narrow, by our tests."], "caution": "Some of these results are doubtful; see the notes after them.", "structure": {"cell": {"a": 5.769, "c": 11.111}, "sites": [["Mg", "2a", 0, 0, 0], ["Ga", "4d", 0, 0.5, 0.25], ["Si", "2b", 0, 0, 0.5], ["As", "8i", 0.2341, 0.2341, 0.3751]], "relaxed_in": "r²SCAN", "starting_structure": "a calculated one from the Alexandria database"}, "values": {"host_band_gap_eV": 1.71, "stable_charges": [3, 1, 0, -1, -2], "further_charges_may_be_stable": true, "transition_levels": [{"charges": "+3/+1", "above_valence_band_eV": 0.1, "below_conduction_band_eV": 1.61}, {"charges": "+1/0", "above_valence_band_eV": 1.05, "below_conduction_band_eV": 0.66}, {"charges": "0/-1", "above_valence_band_eV": 1.07, "below_conduction_band_eV": 0.65}, {"charges": "-1/-2", "above_valence_band_eV": 1.69, "below_conduction_band_eV": 0.02}]}, "ground_state": {"method": "r²SCAN", "program": "our DFT code", "energy_above_hull_meV_per_atom": 14, "magnetic_order": "none"}, "notes_on_the_results": {"notes": ["Charges from +3 to −3 were calculated, in a supercell of 48 atoms whose images lie 10.7 Å apart. There, at one mean-value k-point, away from Γ, VASP relaxed 19 defect structures with PBEsol, and then, with r²SCAN, the best at each charge that the defect held. A relaxation stops, often at its first step in the second functional, once it is predicted to gain under 4 meV more in the first or 8 meV in the second, and that gain is counted. One that runs out of steps may have up to 50 meV left. The size correction (after Kumagai and Oba) uses a static permittivity of 12.5.", "VASP then ran DD-RSH-CAM on seven of the defect's structures and on the perfect cell, with the atoms held. Those are the states that were stable in r²SCAN or might become so, and the hybrid hasn't tested any other charge. The valence-band top is the perfect cell's highest level, moved by r²SCAN's step from its k-point to the true top, and the gap of 1.7 eV is DD-RSH-CAM's by our DFT code. DD-RSH-CAM's share of exact exchange falls from 100% at short range to 10% at long range, which is the inverse of the crystal's electronic permittivity, and is half way between at 0.4 Å.", "As the Fermi level rises through the gap, the defect's charge goes from +3 to +1, then 0, then −1, then −2. (+3/+1) lies 0.10 eV above the valence-band top and 1.61 eV below the conduction-band bottom. It takes more than one electron at once, but there the charge +2 lies 0.07 eV higher, so near that a negative U isn't shown. (+1/0) lies 1.05 eV above the valence-band top and 0.66 eV below the conduction-band bottom. (0/−1) lies 1.07 eV above the valence-band top and 0.65 eV below the conduction-band bottom. (−1/−2) lies 1.69 eV above the valence-band top and 0.02 eV below the conduction-band bottom.", "Counting from the valence-band top, the study from r²SCAN's energies, in HSE06's gap of 1.6 eV, has (+1/0) at 0.85 eV; (0/−1) at 0.92 eV; (−1/−2) at 1.49 eV. That puts (+1/0) 0.70 eV, (0/−1) 0.63 eV and (−1/−2) 0.06 eV below HSE06's conduction-band bottom.", "At a charge of +3, its nearest Si (at first 2.36 Å away) moves about 0.55 Å outwards, its 2 nearest Ga (at first 2.47 Å away) move about 0.6 Å outwards, and its nearest Mg (at first 2.58 Å away) moves about 0.15 Å outwards. At a charge of +1, its nearest Si (at first 2.36 Å away) moves about 0.3 Å inwards, its 2 nearest Ga (at first 2.47 Å away) move about 0.5 Å outwards, and its nearest Mg (at first 2.58 Å away) moves about 0.6 Å inwards. At a charge of 0, with one unpaired electron and 56% of the atoms' spin on one Ga, one Si and one As, its nearest Si (at first 2.36 Å away) moves about 0.2 Å inwards, its 2 nearest Ga (at first 2.47 Å away) move by up to 0.4 Å outwards and 0.1 Å inwards, and its nearest Mg (at first 2.58 Å away) moves about 0.85 Å inwards. At a charge of −1, one Mg atom nearby moves 1.0 Å towards the site, and then has 3 As at 2.75 to 3.00 Å, 1 Si at 2.85 Å and 1 Ga at 2.96 Å. At a charge of −2, with one unpaired electron and 68% of the atoms' spin on two Ga and two As, one Mg atom nearby moves 1.1 Å towards the site, and then has 3 As at 2.80 to 3.03 Å, 1 Si at 2.81 Å and 2 Ga at 2.93 to 2.97 Å.", "That near the valence-band top, and at so high a charge, (+3/+1) may not lie in the gap at all, given the error of the correction for the cell's size. That near the conduction-band bottom, and at so high a charge, (−1/−2) may not lie in the gap at all, given the error of the correction for the cell's size. Not every starting structure settled in the search for a distortion that traps an electron at a charge of +3, so a lower state at a charge of +2 may have been missed.", "The charge 0 is stable by only 0.01 eV, which is within this method's error, so it may not be stable at all."]}, "run_times": {"this_property": ["Our DFT code, r²SCAN DFPT permittivity and Born charges with their ground state (8 atoms, 147 k-points, 8×8×8 k-mesh for the density and further k-points of its own for the field's response): 35 s on 16 vCPUs (AMD EPYC).", "Our DFT code, RPA@r²SCAN dielectric matrix at one q-point with its ground state (8 atoms, 4 k-points, 771 empty bands, 150 eV screening cutoff): 13 s on 16 vCPUs (AMD EPYC).", "Our DFT code, DD-RSH-CAM single point (8 atoms, 75 k-points): 37 s on 16 vCPUs (AMD EPYC).", "Our DFT code, DD-RSH-CAM's screened stand-in single point with band energies (8 atoms, 75 k-points, bands at 2 k-points): 58 s on 16 vCPUs (AMD EPYC).", "Our DFT code, r²SCAN single point (8 atoms, 75 k-points): 7 s on 4 vCPUs (AMD EPYC).", "Our DFT code, HSE06 single point with band energies (8 atoms, 75 k-points, bands at 2 k-points): 46 s on 16 vCPUs (AMD EPYC).", "Our DFT code, r²SCAN single point with band energies (8 atoms, 5×5×5 k-mesh, bands at 4 k-points): 8 s on 4 vCPUs (AMD EPYC).", "Our DFT code, r²SCAN DFPT Γ-point phonons, permittivity and Born charges with their ground state (8 atoms, 147 k-points, 8×8×8 k-mesh for the density and further k-points of its own for the field's response): 46 s on 16 vCPUs (AMD EPYC).", "pydefect, finite-size charge corrections, 28 runs: 2 to 4 s each on 4 vCPUs (AMD EPYC), summing to 70 s.", "Its runs, timed or not, include those on the perfect crystal, and the semilocal search for the defect's structures."]}}